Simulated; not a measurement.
{"formula": "SrZnGaGe2", "space_group": "I-4m2", "property": "optical response and colour of a metal", "method": {"name": "r²SCAN", "program": "dft", "known_error": "In our tests on 21 metals, its reflectance near 633 nm missed the measured one by 4 percentage points in the median, but by 19 to 28 in copper, TiN and AuAl₂, and in an earlier test by 38 in VN."}, "notes": ["The spectrum is that of independent particles, without local fields or spin–orbit coupling. The free electrons' damping isn't calculated, but taken as 0.1 eV. The transitions between bands are smeared by 0.1 eV, and their lifetimes, which would smooth peaks and dips, are left out.", "A reflectance is a flat surface's at normal incidence, and the colour is that of its mirror reflection in daylight. They and ε are means over polarisations. The film is free-standing and has that mean ε, and the sunlight is AM1.5G. The sphere is far smaller than the wavelength, and a value for a range is a mean over photon energy.", "The lowest plasmon is taken as the first energy at which ε₁ rises through zero with an ε₂ under 2, or under 5 if that zero is sharp. The strongest peak of energy loss can lie far higher. Over 8 eV ε₁ often grazes zero, so the plasmon can be many eV wide, and another zero could have counted. Its energy hasn't been tested against measurement."], "structure": {"cell": {"a": 4.591, "c": 10.081}, "sites": [["Sr", "2a", 0, 0, 0], ["Zn", "2c", 0, 0.5, 0.25], ["Ga", "2d", 0, 0.5, 0.75], ["Ge", "4e", 0, 0, 0.3738]], "relaxed_in": "r²SCAN", "starting_structure": "a calculated one from the Alexandria database"}, "values": {"unscreened_plasma_energy_of_free_electrons_eV": 4.9, "least_unscreened_plasma_energy_over_polarisations_eV": 2.82, "polarisation_of_plasmon_and_onset": "across c", "lowest_plasmon_eV": 13.55, "interband_onset_eV": null, "reflectance_percent": {"450 nm": 61, "550 nm": 61, "633 nm": 60, "650 nm": 59}, "permittivity_at_633_nm": {"ε1": 6.6, "ε2": 30}, "interband_ε2": {"0.5 eV": 10, "0.75 eV": 23, "1 eV": 27, "1.25 eV": 25, "1.5 eV": 25, "2 eV": 30, "3 eV": 17, "5 eV": 7.1}, "colour_CIELAB": {"L*": 83, "a*": -1, "b*": 0, "C*": 1}, "sunlight_absorbed_by_an_opaque_piece_percent": 40, "daylight_through_a_10_nm_film_percent": 14, "width_of_hyperbolic_range_eV": 0.0, "absorption_of_a_small_sphere_in_water_um2_per_um3": {"400 to 700 nm": 11, "700 to 1350 nm": 3.9}, "mean_interband_ε2_from_800_to_2500_nm": 24}, "ground_state": {"method": "r²SCAN", "program": "dft", "energy_above_hull_meV_per_atom": 74, "magnetic_order": "none"}, "notes_on_the_results": {"notes": ["The free electrons' plasma energy is 4.90 eV (5.7 across c and 2.8 along c). The plasmon is given for light polarised across c, where the crystal conducts best. That polarisation's ε₁ first rises through zero at 1.53 eV, but with an ε₂ of 29 that is too damped to count as a plasmon. The lowest zero that is sharp, or has little loss, is the plasmon at 13.55 eV.", "Up to 8 eV, the mean ε₂ of the transitions between bands has a local peak of 31 at 2.1 eV. For light polarised across c, the ε₂ of the transitions between bands is already over 1 at 0.3 eV, the lowest energy that is looked at, so no onset is given. A clear window, in which it stays under 1 just above the plasmon, is looked for only where the plasmon lies under 5 eV.", "At 633 nm, by axis, ε is −3.2 + 28i across c and 26 + 32i along c. Depending on the polarisation, it reflects 61% across c and 57% along c, a contrast of 4 points.", "The absorption of a small sphere of it in water has no strong, clear peak between 0.5 and 5 eV, but rises to 68 μm² per μm³ by 5 eV. The sphere's plasmon needs ε₁ near −3.5 and a small ε₂.", "From 0.48 eV to 1.53 eV, ε₁ is negative for one polarisation and positive for another, and that is the widest of several such stretches. But to count as hyperbolic it has to be larger in size than ε₂ in both, and no such range is 0.05 eV wide. Within that stretch it comes nearest at 0.68 eV, where ε is −22 + 31i across c and 10 + 15i along c."]}, "run_times": {"this_property": ["r²SCAN single point with independent-particle optics (5 atoms, 600 k-points, 69 bands, k·p interpolation between the k-points): 39 s on 4 vCPUs (AMD EPYC)."]}}